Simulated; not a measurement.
{"formula": "Ti5FeRh6", "space_group": "Immm", "property": "orbital make-up of the electronic states", "method": {"name": "r²SCAN, with Löwdin's projections of the states", "program": "our DFT code", "known_error": "In our tests on 61 crystals, our DFT code and VASP agreed within 0.05 eV on a centre and 1 point on a share nine times in ten, but another choice of orbitals often changes a share by 10 to 60% of itself, and typically moves a centre by 0.1 eV, or by 0.3 for an early metal's d and 0.7 for a metal's p."}, "notes": ["Our DFT code projects the states on free atoms' orbitals, made orthogonal by Löwdin's method, and our own script averages over energy, so counts and shares are approximate.", "A shell's centre is the mean energy of the middle 80% of its filled states, over all its element's atoms, and its marks are the means around their 10% and 90% points. Its count includes its share of the bonds, so a formally empty shell has one too.", "Energies are from the Fermi level, and states are counted down to −12 eV, or −17 for Ti 3d. A shell may have gaps between its marks, so its centre is a mean and needn't be a level. Weight in a distant band can pull a mark far out, and the centre too.", "Densities of states are of both spins, and are converged to about 5%, except beside narrow peaks and in dips. Those at the Fermi level are averaged over about 0.1 eV, so beside a steep edge they take in its tail.", "The rest of the states lies in shells that aren't named, such as most elements' outer s, or in no orbital, as between the atoms. Most metals' empty p shells aren't projected on, so their neighbours' counts and shares take in part of that weight.", "The remaining notes are on the crystal's structure and ground state.", "r²SCAN puts the magnetic metals Cr, Fe and Co too low in energy beside many of their compounds, so one that has been made can seem unstable, most of all where that element is among its competing phases.", "r²SCAN can give a metal moments that are too large, or that the real one lacks, and can choose the wrong order."], "caution": "The crystal's structure or ground state is in some doubt; see the notes after the results.", "values": {"filled_shells": {"Ti 3d": {"electrons_per_atom": 2.8, "centre_eV": -2.69, "lower_mark_eV": -4.9, "upper_mark_eV": -0.4}, "Fe 3d": {"electrons_per_atom": 6.6, "centre_eV": -2.83, "lower_mark_eV": -4.6, "upper_mark_eV": -0.7}, "Rh 4d": {"electrons_per_atom": 8.3, "centre_eV": -3.33, "lower_mark_eV": -4.9, "upper_mark_eV": -1.6}}, "states_at_the_fermi_level_per_eV_per_atom": 0.58, "mean_states_per_eV_per_atom_in_ranges_from_the_fermi_level": {"−1.5 to 0 eV": 0.63, "−0.3 to 0 eV": 0.56, "0 to 0.3 eV": 0.54, "0 to 1.5 eV": 1.24}, "shares_at_the_fermi_level_percent": {"Ti 3d": 52, "Rh 4d": 24, "Fe 3d": 8, "the rest": 17}, "states_at_the_fermi_level_per_eV_per_atom_of_its_element": {"Ti 3d": 0.73, "Fe 3d": 0.53, "Rh 4d": 0.28}}, "structure": {"cell": {"a": 4.152, "b": 6.819, "c": 12.241}, "sites": [["Ti", "2a", 0, 0, 0], ["Ti", "4i", 0, 0, 0.3605], ["Ti", "4j", 0.5, 0, 0.1833], ["Fe", "2d", 0.5, 0, 0.5], ["Rh", "4h", 0, 0.2824, 0.5], ["Rh", "8l", 0, 0.2309, 0.1675]], "relaxed_in": "r²SCAN", "starting_structure": "a guess, made by putting other elements into another crystal's structure, and relaxing or resizing it with learned potentials"}, "ground_state": {"method": "r²SCAN", "program": "our DFT code", "energy_above_hull_meV_per_atom": 12, "magnetic_order": "ferromagnetic", "kind_of_order_is_decided_in_this_method": false}, "notes_on_the_results": {"notes": ["Within 1.5 eV of the Fermi level the density of states, per eV and atom and averaged over about 0.1 eV, is highest (1.76) at +1.40 eV. Within 1.5 eV of the Fermi level it is lowest (0.49) at +0.25 eV.", "The remaining notes are on the crystal's structure and ground state.", "The magnetic order is undecided, since the lowest states are too close to rank with confidence."]}, "run_times": {"this_property": ["Our DFT code, r²SCAN single point with density of states (12 atoms, 9×9×9 k-mesh, 17×17×17 k-mesh for the density of states, spin-polarised): 2.8 min on 16 vCPUs (AMD EPYC)."]}}